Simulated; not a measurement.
{"formula": "BaPd2Ge2", "space_group": "P4/nmm", "property": "relaxed structure and formation energy", "method": {"name": "r²SCAN", "program": "dft", "known_error": "On alloys and other crystals with few anions or none in our tests, it missed measured formation enthalpies by 0.05 eV per atom and volumes by 1.5% on average. Its competing phases and elements may have used any of our builds. Put on one zero, their energies agreed within 0.13 meV per atom in nine of ten, but about one magnetic run in fifty ended in another state."}, "notes": ["A learned potential took the relaxation's first steps, and DFT finished it. No distortion of lower symmetry was looked for, except any that an order of spins or orbitals brings, so the crystal may be unstable against one.", "The hull is built from a list of measured and predicted phases of these elements, in the same method. Most of those were relaxed by a learned potential and then loosely by DFT, which in a few left the potential's cell as it was.", "In our tests the cohesive energies of 22 transition metals missed by 0.4 eV per atom on average, and a compound carries its elements' errors in proportion.", "The states at the Fermi level are averaged over about 0.1 eV.", "A label such as Pd1 counts that element's sites, in the structure's order.", "The formation energy is relative to bcc Ba, fcc Pd (ferromagnetic in r²SCAN, unlike the real metal; the moments lower that metal by about 10 meV per Pd atom) and diamond Ge."], "values": {"formation_energy_eV_per_atom": -0.671, "energy_above_hull_meV_per_atom": 46, "cohesive_energy_eV_per_atom": 4.27, "band_gap_eV": 0.0, "states_at_fermi_level_per_eV_per_atom": 0.52, "unenhanced_sommerfeld_coefficient_mJ_per_K2_per_mol_of_atoms": 1.22, "density_g_per_cm3": 7.78, "volume_Å3_per_atom": 21.15, "magnetic_order": "none", "dimensions_of_bonding": 3, "is_polar": false, "nearest_neighbours_Å": {"Pd–Ge": 2.55, "Ba–Ge": 3.42}, "neighbours": {"Ba": "8 Ge (4 at 3.42 and 4 at 3.49 Å) and 8 Pd (4 at 3.43 and 4 at 3.48 Å) [1 more Ge at 3.87 Å]", "Pd1": "4 Ge at 2.55 Å, 4 Pd at 3.18 Å and 4 Ba at 3.48 Å", "Pd2": "5 Ge (4 at 2.59 and 1 at 2.74 Å) and 4 Ba at 3.43 Å", "Ge1": "4 Pd at 2.59 Å, 4 Ge at 3.18 Å and 4 Ba at 3.42 Å", "Ge2": "5 Pd (4 at 2.55 and 1 at 2.74 Å) and 4 Ba at 3.49 Å [1 more Ba at 3.87 Å]"}, "lowest_mixture_of_other_formulas": [{"formula": "Ba2Pd5Ge4", "space_group": "Cmce", "share_of_atoms": 0.8, "formation_energy_eV_per_atom": -0.709, "structure_is_from": "the Materials Project"}, {"formula": "Ba2PdGe3", "space_group": "Fmmm", "share_of_atoms": 0.109, "formation_energy_eV_per_atom": -0.736, "structure_is_from": "Alexandria"}, {"formula": "BaPdGe3", "space_group": "I4mm", "share_of_atoms": 0.091, "formation_energy_eV_per_atom": -0.585, "structure_is_from": "the Materials Project"}], "energy_above_that_mixture_meV_per_atom": 30}, "structure": {"origin_choice": 2, "cell": {"a": 4.496, "c": 10.466}, "sites": [["Ba", "2c", 0.25, 0.25, 0.2543], ["Pd", "2a", 0.75, 0.25, 0], ["Pd", "2c", 0.25, 0.25, 0.6226], ["Ge", "2b", 0.75, 0.25, 0.5], ["Ge", "2c", 0.25, 0.25, 0.8843]], "relaxed_in": "r²SCAN", "before_relaxation": {"source": "a calculated one from the Alexandria database", "space_group": "P4/nmm", "origin_choice": 2, "cell": {"a": 4.536, "c": 10.493}, "sites": [["Ba", "2c", 0.25, 0.25, 0.2537], ["Pd", "2a", 0.75, 0.25, 0], ["Pd", "2c", 0.25, 0.25, 0.6247], ["Ge", "2b", 0.75, 0.25, 0.5], ["Ge", "2c", 0.25, 0.25, 0.8835]]}}, "notes_on_the_results": {"notes": ["The crystal lies 46 meV per atom above another structure of this formula, one from Alexandria in space group Cmcm. That structure has a formation energy of −0.717 eV per atom and 23.3 Å³ per atom, and is listed with 10 atoms in its primitive cell. On its own mesh of k-points, that structure's gap is zero in r²SCAN.", "No lower state came from starting with parallel spins."]}, "run_times": {"relaxation_and_ground_state": ["The learned potential PET-MAD, first guess at the structure, which DFT may not use (10 atoms): 17 s on 4 vCPUs (AMD EPYC).", "r²SCAN single point, 5 runs (10 atoms): from 15 s (144 k-points, light settings) to 24 s (432 k-points) on 4 vCPUs (Intel Xeon), summing to 92 s.", "r²SCAN relaxation (10 atoms, 192 k-points, 6 steps): 10 s on 16 vCPUs (AMD EPYC).", "r²SCAN single point with band energies (10 atoms, 216 k-points, bands at 121 k-points): 11 s on 16 vCPUs (AMD EPYC).", "Together these used 13 vCPU-minutes."]}}